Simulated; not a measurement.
{"formula": "La2Ag3GaAl4", "space_group": "P-4m2", "property": "relaxed structure and formation energy", "method": {"name": "r²SCAN", "program": "dft", "known_error": "On alloys and other crystals with few anions or none in our tests, it missed measured formation enthalpies by 0.05 eV per atom and volumes by 1.5% on average. Its competing phases and elements may have used any of our builds. Put on one zero, their energies agreed within 0.13 meV per atom in nine of ten, but about one magnetic run in fifty ended in another state."}, "notes": ["A learned potential took the relaxation's first steps, and DFT finished it. No distortion of lower symmetry was looked for, except any that an order of spins or orbitals brings, so the crystal may be unstable against one.", "The hull is built from a list of measured and predicted phases of these elements, in the same method. Most of those were relaxed by a learned potential and then loosely by DFT, which in a few left the potential's cell as it was.", "In our tests the cohesive energies of 22 transition metals missed by 0.4 eV per atom on average, and a compound carries its elements' errors in proportion.", "The states at the Fermi level are averaged over about 0.1 eV.", "A label such as Ag1 counts that element's sites, in the structure's order.", "The formation energy is relative to double hcp La, fcc Ag, α-Ga and fcc Al.", "Our list of phases has no other structure of this formula, so none was compared."], "values": {"formation_energy_eV_per_atom": -0.445, "energy_above_hull_meV_per_atom": 32, "cohesive_energy_eV_per_atom": 3.81, "band_gap_eV": 0.0, "states_at_fermi_level_per_eV_per_atom": 0.4, "unenhanced_sommerfeld_coefficient_mJ_per_K2_per_mol_of_atoms": 0.94, "density_g_per_cm3": 6.13, "volume_Å3_per_atom": 21.11, "magnetic_order": "none", "dimensions_of_bonding": 3, "is_polar": false, "nearest_neighbours_Å": {"Ag–Al": 2.55, "Ga–Al": 2.64, "La–Al": 3.35}, "neighbours": {"La": "8 Al (4 at 3.35 and 4 at 3.52 Å), 6 Ag (4 at 3.40 and 2 at 3.46 Å) and 2 Ga at 3.46 Å", "Ag1": "4 Al at 2.64 Å, 4 Ga at 3.13 Å and 4 La at 3.46 Å [distorted cuboctahedron]", "Ag2": "5 Al (1 at 2.55 and 4 at 2.62 Å) and 4 La at 3.40 Å", "Ga": "4 Al at 2.64 Å, 4 Ag at 3.13 Å and 4 La at 3.46 Å [distorted cuboctahedron]", "Al1 and Al2": "4 Ag at 2.62 Å, 4 Al at 3.13 Å and 4 La at 3.52 Å", "Al3": "3 Ag (1 at 2.55 and 2 at 2.64 Å), 2 Ga at 2.64 Å and 4 La at 3.35 Å"}, "lowest_mixture_of_other_formulas": [{"formula": "La2Ag5Al5", "space_group": "Pmmm", "share_of_atoms": 0.6, "formation_energy_eV_per_atom": -0.394, "structure_is_from": "Alexandria"}, {"formula": "LaAgAl3", "space_group": "Cmcm", "share_of_atoms": 0.25, "formation_energy_eV_per_atom": -0.469, "structure_is_from": "Alexandria"}, {"formula": "LaGa2", "space_group": "P6/mmm", "share_of_atoms": 0.15, "formation_energy_eV_per_atom": -0.819, "structure_is_from": "the Materials Project"}], "energy_above_that_mixture_meV_per_atom": 32}, "structure": {"cell": {"a": 4.42, "c": 10.805}, "sites": [["La", "2g", 0, 0.5, 0.2459], ["Ag", "1a", 0, 0, 0], ["Ag", "2g", 0, 0.5, 0.6308], ["Ga", "1b", 0.5, 0.5, 0], ["Al", "1c", 0.5, 0.5, 0.5], ["Al", "1d", 0, 0, 0.5], ["Al", "2g", 0, 0.5, 0.8668]], "relaxed_in": "r²SCAN", "before_relaxation": {"source": "a calculated one from the Alexandria database", "space_group": "P-4m2", "cell": {"a": 4.458, "c": 10.752}, "sites": [["La", "2g", 0, 0.5, 0.2464], ["Ag", "1a", 0, 0, 0], ["Ag", "2g", 0, 0.5, 0.6297], ["Ga", "1b", 0.5, 0.5, 0], ["Al", "1c", 0.5, 0.5, 0.5], ["Al", "1d", 0, 0, 0.5], ["Al", "2g", 0, 0.5, 0.8671]]}}, "notes_on_the_results": {"notes": ["No lower state came from starting with parallel or opposed spins."]}, "run_times": {"relaxation_and_ground_state": ["The learned potential PET-MAD, first guess at the structure, which DFT may not use (10 atoms): 13 s on 4 vCPUs (AMD EPYC).", "r²SCAN single point, 9 runs: from 14 s (10 atoms, 144 k-points, light settings) to 52 s (20 atoms, 72 k-points, spin-polarised, light settings) on 4 vCPUs (AMD EPYC), summing to 3.9 min.", "r²SCAN single point, 2 runs (20 atoms, 72 k-points, spin-polarised, light settings): 20 to 21 s each on 16 vCPUs (AMD EPYC).", "r²SCAN relaxation (10 atoms, 196 k-points, 5 steps): 11 s on 16 vCPUs (AMD EPYC).", "r²SCAN single point with band energies (10 atoms, 256 k-points, bands at 121 k-points): 13 s on 16 vCPUs (AMD EPYC).", "Together these used 34 vCPU-minutes."]}}